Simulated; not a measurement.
{"formula": "SrNbTeO6", "space_group": "P-31c", "property": "band gap", "method": {"name": "HSE06, without phonons or spin–orbit coupling, but for the values that name the coupling", "program": "dft", "known_error": "In our tests HSE06 closed several narrow gaps, of up to 0.3 eV, and an optical one of 0.75 eV. A zero can also be false where the real crystal has a lower symmetry."}, "notes": ["The calculation keeps the crystal's symmetry, so it could miss a gap that needs orbitals or charges to order, or atoms to pair."], "caution": "The crystal's structure or ground state is in some doubt; see the notes after the results.", "structure": {"cell": {"a": 5.398, "c": 10.571}, "sites": [["Sr", "2b", 0, 0, 0], ["Nb", "2c", "1/3", "2/3", 0.25], ["Te", "2d", "2/3", "1/3", 0.25], ["O", "12i", 0.001, 0.3852, 0.1448]], "relaxed_in": "r²SCAN", "starting_structure": "a calculated one from the Alexandria database"}, "values": {"band_gap_eV": 0.0, "band_gap_with_spin_orbit_eV": 0.0}, "ground_state": {"method": "r²SCAN", "program": "dft", "energy_above_hull_meV_per_atom": 132, "band_gap_eV": 0.0, "band_gap_with_spin_orbit_eV": 0.0, "magnetic_order": "none"}, "notes_on_the_results": {"notes": ["When HSE06 is made self-consistent with spin–orbit coupling, there is still no gap.", "The remaining notes are on the crystal's structure and ground state.", "By the formula's charges, its Te has a partly filled s shell, so in the real crystal those ions may split into two valences and open a gap. In our tests BaBiO₃, SrBiO₃ and BiO₂ were metals with one Bi site, but had gaps in lower forms with two."]}, "run_times": {"this_property": ["HSE06 single point with band energies (18 atoms, 75 k-points, bands at 7 k-points): 43 s on 16 vCPUs (AMD EPYC).", "HSE06 single point (18 atoms, 75 k-points): 22 s on 16 vCPUs (AMD EPYC).", "r²SCAN+SOC single point with band energies (18 atoms, 144 k-points, with a search for the band edges over many further k-points): 18 s on 16 vCPUs (AMD EPYC).", "HSE06+SOC single point with band energies (18 atoms, 75 k-points, bands at 4 k-points): 4.3 min on 32 vCPUs (AMD EPYC).", "Together these used 2.7 vCPU-hours."]}}